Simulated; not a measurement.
{"formula": "BaBiSe3", "space_group": "P2_12_12_1", "property": "band gap under pressure", "method": {"name": "r²SCAN+rVV10, from cells of slightly less and more volume with the shape and atoms relaxed, at 0 K", "program": "dft", "known_error": "In our tests of r²SCAN on nine mostly stiff crystals without moments, the gap's dE/d ln V was on average 1.0 eV from the measured one and its dE/dP 7 meV per GPa, though a soft crystal's error per GPa can be many times that."}, "notes": ["The slopes leave out spin–orbit coupling, which can change them.", "The remaining notes are on the crystal's structure and ground state.", "Without spin–orbit coupling, the gap in r²SCAN+rVV10 of a compound of Pb, Bi or Po can be far wider than the real one, as it is in PbTe and Bi₂Te₃.", "With spin–orbit coupling a gap in r²SCAN+rVV10 is usually too narrow, so it needn't be nearer the real one than the gap without."], "caution": "Some of these results are doubtful; see the notes after them.", "structure": {"cell": {"a": 4.407, "b": 16.192, "c": 16.977}, "sites": [["Ba", "4a", 0.2421, 0.0368, 0.3316], ["Ba", "4a", 0.2152, 0.8927, 0.0913], ["Bi", "4a", 0.2408, 0.7173, 0.7044], ["Bi", "4a", 0.249, 0.6286, 0.4692], ["Se", "4a", 0.1553, 0.7652, 0.9338], ["Se", "4a", 0.1631, 0.2923, 0.6851], ["Se", "4a", 0.2018, 0.1775, 0.9047], ["Se", "4a", 0.223, 0.0997, 0.134], ["Se", "4a", 0.2338, 0.5266, 0.0274], ["Se", "4a", 0.232, 0.5657, 0.7717]], "relaxed_in": "r²SCAN+rVV10", "starting_structure": "a measured one from the Crystallography Open Database"}, "values": {"gap_slope_with_pressure_meV_per_GPa": -61.6, "gap_slope_with_log_volume_eV": 2.01, "least_direct_gap_slope_with_log_volume_eV": null, "hydrostatic_bulk_modulus_GPa": 32.6}, "ground_state": {"method": "r²SCAN+rVV10", "program": "dft", "energy_above_hull_meV_per_atom": 0, "band_gap_eV": 0.93, "band_gap_with_spin_orbit_eV": 0.65, "magnetic_order": "none"}, "notes_on_the_results": {"notes": ["With 2% less and more volume (steps of 0.02 in ln V), and the shape and atoms relaxed, the pressure changes by +0.68 and −0.63 GPa, which is a bulk modulus of 32.6 GPa. Each 1% of volume changes a by 0.55%, b by 0.24% and c by 0.21%.", "The r²SCAN+rVV10 gap changes by −43 meV when squeezed and by +38 meV when stretched, so dE/d ln V is 2.01 eV and dE/dP is −61.6 meV per GPa.", "The least direct gap changes by −87 meV when squeezed and by +66 meV when stretched. Those make no single slope. The squeezed side alone gives a dE/d ln V of 4.36 eV and the stretched side 3.32, and neither counts as a result.", "Its elastic constants didn't settle whether the structure is mechanically stable, and these results are for it with its symmetry kept.", "The remaining notes are on the crystal's structure and ground state.", "The ground state's band edges weren't searched for again with spin–orbit coupling, so its gap with that may be too wide."]}, "run_times": {"this_property": ["r²SCAN+rVV10 relaxation in a fixed cell, 8 runs (40 atoms, 40 k-points): from 55 s (1 step) to 3.5 min (7 steps) on 16 vCPUs (AMD EPYC), summing to 20 min.", "r²SCAN+rVV10 single point with band energies, 3 runs (40 atoms, 24 k-points): from 57 s (bands at 22 k-points) to 64 s (bands at 25 k-points) on 16 vCPUs (AMD EPYC), summing to 3.0 min.", "Together these used 6.3 vCPU-hours."]}}